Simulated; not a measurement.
{"formula": "Ba(PF6)F", "space_group": "P-1", "property": "point defect", "of": {"defect": "La on Ba's site"}, "method": {"name": "r²SCAN supercell at one k-point, searched from several starting structures in PBEsol, corrected for its size, and set against HSE06's band edges", "program": "VASP 6.6.1, with our DFT code for the band edges and the permittivity, and pydefect 0.10.1 for the correction"}, "notes": ["Charges from +1 to −3 were calculated, in a supercell of 90 atoms whose images lie 10.7 Å apart. There, at one mean-value k-point, away from Γ, VASP relaxed 21 defect structures with PBEsol, and then, with r²SCAN, the best at each charge that the defect held. A relaxation stops, often at its first step in the second functional, once it is predicted to gain under 4 meV more in the first or 8 meV in the second, and that gain is counted. One that runs out of steps may have up to 50 meV left. The size correction (after Kumagai and Oba) uses a static permittivity of 6.5 to 7.9 by axis.", "This La has its usual valence at a charge of +1, so at −1 and −3 the last electrons may be trapped on the host's atoms beside it. Only the nearest neighbours are listed, so longer bonds may be left out.", "The remaining notes are on the crystal's structure and ground state.", "The gap of a halide in r²SCAN is typically 25 to 35% too narrow, by our tests."], "caution": "Some of these results are doubtful; see the notes after them.", "structure": {"cell": {"a": 4.705, "b": 7.306, "c": 7.516, "alpha": 106.23, "beta": 102.12, "gamma": 90.3}, "sites": [["Ba", "2i", 0.1691, 0.3317, 0.2772], ["P", "2i", 0.3576, 0.1907, 0.7951], ["F", "2i", 0.1096, 0.0691, 0.8459], ["F", "2i", 0.1492, 0.1808, 0.5941], ["F", "2i", 0.2149, 0.386, 0.8942], ["F", "2i", 0.2837, 0.5905, 0.5946], ["F", "2i", 0.3951, 0.6865, 0.2478], ["F", "2i", 0.4367, 0.7954, 0.9973], ["F", "2i", 0.5048, 0.0045, 0.2964]], "relaxed_in": "r²SCAN", "starting_structure": "a guess, made by putting other elements into another crystal's structure, and relaxing or resizing it with learned potentials"}, "values": {"stable_charges": null, "transition_levels": null}, "ground_state": {"method": "r²SCAN", "program": "our DFT code", "energy_above_hull_meV_per_atom": 0, "magnetic_order": "none"}, "notes_on_the_results": {"notes": ["The band edges are HSE06's, by our DFT code, 8.7 eV apart. Aligned by the mean electrostatic potential, HSE06's valence-band top lies 1.01 eV below r²SCAN's, and its conduction-band bottom 0.45 eV above r²SCAN's, whose gap is 7.22 eV with the supercell's settings. Unless it is said below, a deep level stays put while those edges move, so its depth changes by that edge's shift.", "The defect's levels aren't settled, since at a charge of 0, −1, −2 and −3 a run didn't finish or didn't settle.", "The study goes on without counting those runs of the defect, so none of the numbers below is settled. As the Fermi level rises through the gap, the defect's charge goes from +1 to −1, then −3. (+1/−1) lies 5.63 eV above the valence-band top and 3.05 eV below the conduction-band bottom. It takes more than one electron at once (negative U), and there the charge 0 lies 0.64 eV higher. (−1/−3) lies 6.52 eV above the valence-band top and 2.16 eV below the conduction-band bottom. It takes more than one electron at once (negative U), and there the charge −2 lies 0.97 eV higher. A missing state could only deepen the donor level.", "At a charge of +1, it has 9 F at 2.26 to 2.98 Å, where Ba had 9 F at 2.52 to 3.06 Å. At a charge of −1, it has 9 F at 2.13 to 2.99 Å, where Ba had 9 F at 2.52 to 3.06 Å (of which 1 F is now 3.59 Å away), and one F atom has moved 1.3 Å towards the defect's site. At a charge of −3, it has 8 F at 2.14 to 3.09 Å, where Ba had 9 F at 2.52 to 3.06 Å (of which 2 F are now 3.62 to 3.84 Å away), and lies 0.5 Å off the site, and 2 F atoms have moved 1.2 to 1.3 Å towards the defect's site.", "Formation energy, not settled: 0.39 eV with the Fermi level in mid-gap (−3.95 eV at the valence-band top and −5.69 eV at the conduction-band bottom), under the conditions of growth that favour the defect most, with chemical potentials, counted from the elements at 0 K, of −7.86 eV for La and −6.39 eV for Ba, in equilibrium with elemental P, solid Ba(PF₆)₂ (structure by analogy) and solid LaF₃ from the Materials Project. Where the energy is below zero, the defect would form until it had moved the Fermi level.", "At a charge of 0, −1, −2 and −3 at least one starting structure didn't settle, or rearranged the whole cell, and is left out. Where La has a partly filled d or f shell, its levels are less sure, since r²SCAN misplaces such a shell."], "on_the_method": {"known_error": "Twenty donors' levels were 0.15 eV from measured ones on average, but the seven deeper than 0.1 eV were 0.4 off and the worst 1.4; formation energies were 0.5 eV off for Schottky and Frenkel pairs, nearly all in halides, and a like calculation of neutral oxygen vacancies was 0.8 eV off."}}, "run_times": {"this_property": ["Our DFT code, r²SCAN single point (18 atoms, 45 k-points): 16 s on 4 vCPUs (Intel Xeon).", "Our DFT code, HSE06 single point (18 atoms, 24 k-points): 69 s on 16 vCPUs (Intel Xeon).", "Our DFT code, r²SCAN single point with band energies (18 atoms, 96 k-points, bands at 4 k-points): 17 s on 16 vCPUs (Intel Xeon).", "Our DFT code, r²SCAN DFPT Γ-point phonons, permittivity and Born charges with their ground state (18 atoms, 45 k-points, further k-points of its own for the field's response): 32 s on 16 vCPUs (AMD EPYC).", "pydefect, finite-size charge corrections, 12 runs: 2 to 3 s each on 4 vCPUs, summing to 30 s.", "Its runs, timed or not, include those on the perfect crystal, and any on an element, but not those behind its hull of competing phases."]}}